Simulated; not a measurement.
{"formula": "Na2CdGe2Se6", "space_group": "Cc", "property": "relaxed structure and ground state", "method": {"name": "r²SCAN+rVV10", "program": "dft", "in_general": "The crystal is relaxed with density functional theory in a plane-wave PAW code, using r²SCAN+rVV10, with spin. That is r²SCAN, a meta-GGA functional, with the nonlocal rVV10 term for dispersion forces. DFT starts from a learned potential's guess (PET-MAD or PET-OMat) where that lies near the starting structure, and from the starting structure too where the guess goes far. A few collinear magnetic orders are tried wherever a moment survives, and the relaxation keeps the starting symmetry unless such an order lowers it. All this is at 0 K, for perfectly ordered crystals, without zero-point energy, spin–orbit coupling or a Hubbard U."}, "structure": {"cell": {"a": 7.542, "b": 13.22, "c": 12.11, "beta": 98.49}, "sites": [["Na", "4a", 0, 0.0042, 0], ["Na", "4a", 0.1095, 0.3009, 0.633], ["Cd", "4a", 0.1692, 0.2515, 0.2906], ["Ge", "4a", 0.0483, 0.3599, 0.0106], ["Ge", "4a", 0.3589, 0.0228, 0.7623], ["Se", "4a", 0.0892, 0.0581, 0.2732], ["Se", "4a", 0.1279, 0.4333, 0.8438], ["Se", "4a", 0.3158, 0.3449, 0.1322], ["Se", "4a", 0.3433, 0.1884, 0.8182], ["Se", "4a", 0.3755, 0.2865, 0.4835], ["Se", "4a", 0.3898, 0.0034, 0.0697]], "relaxed_in": "r²SCAN+rVV10", "starting_structure": "a measured one from the Crystallography Open Database", "before_relaxation": {"space_group": "Cc", "cell": {"a": 7.589, "b": 13.182, "c": 12.069, "beta": 98.83}, "sites": [["Na", "4a", 0, 0.0066, 0], ["Na", "4a", 0.1046, 0.2986, 0.6273], ["Cd", "4a", 0.1699, 0.2499, 0.2908], ["Ge", "4a", 0.0473, 0.3611, 0.0121], ["Ge", "4a", 0.3636, 0.0231, 0.764], ["Se", "4a", 0.0953, 0.0565, 0.2735], ["Se", "4a", 0.1267, 0.4323, 0.845], ["Se", "4a", 0.3107, 0.345, 0.1345], ["Se", "4a", 0.35, 0.1882, 0.82], ["Se", "4a", 0.3757, 0.2842, 0.4832], ["Se", "4a", 0.3901, 0.0022, 0.0713]]}}, "values": {"volume_Å3_per_atom": 27.14, "density_g_per_cm3": 4.32, "formation_energy_eV_per_atom": -0.706, "cohesive_energy_eV_per_atom": 3.24, "band_gap_eV": 1.91, "least_direct_gap_eV": 1.91, "magnetic_order": "none"}, "measured": ["Measured at an unlisted temperature: a = 7.589 Å, b = 13.182 Å, c = 12.069 Å and β = 98.83° (Li et al., Dalton Transactions, 2017; COD 7041836). The relaxed volume is 0.1% larger. In the measured cell, the relaxed fractional coordinates put every atom within 0.09 Å of its measured place."], "notes_on_the_results": {"notes": ["Relaxed Na₂CdGe₂Se₆: space group Cc, 22 atoms in the primitive cell, 27.14 Å³ per atom, 4.32 g/cm³", "Neighbours: Na1 has 6 Se at 2.92 to 3.35 Å. Na2 has 5 Se at 2.90 to 3.11 Å. Cd has 4 Se (1 at 2.63, 2 at 2.65 and 1 at 2.66 Å) [CdSe₄ tetrahedron, angles 95 to 121°]. Ge1 and Ge2 have 4 Se at 2.30 to 2.43 Å [GeSe₄ tetrahedron, angles 97 to 116°]. Se1 and Se3 have 1 Ge at 2.32 Å, 1 Cd at 2.63 to 2.66 Å and 2 Na at 2.94 to 3.35 Å. Se2 and Se6 have 2 Ge at 2.40 to 2.43 Å (104 to 107° apart) and 2 Na at 2.94 to 3.28 Å. Se4 has 1 Ge at 2.30 Å, 1 Cd at 2.65 Å (Ge–Se–Cd 99°) and 1 Na at 3.03 Å. Se5 has 1 Ge at 2.33 Å, 1 Cd at 2.65 Å and 2 Na at 2.90 and 2.92 Å. The shortest Cd–Ge distance is 3.67 Å, Ge–Ge 3.80 Å and Na–Ge 3.87 Å.", "Formation energy: −0.706 eV per atom, from bcc Na (space group Im-3m), hcp Cd (space group P6_3/mmc), Ge (space group Fd-3m) and trigonal Se (space group P3_121).", "Magnetism: no moments survive from a start with parallel spins.", "Band gap (r²SCAN+rVV10): 1.91 eV, direct, at Γ."]}, "run_times": {"this_calculation": ["The learned potential PET-MAD, first guess at the structure, which DFT may not use (22 atoms): 14 s on 4 vCPUs (AMD EPYC).", "r²SCAN+rVV10 single point, 2 runs (22 atoms): 21 s (18 k-points, spin-polarised) and 38 s (75 k-points) on 16 vCPUs.", "r²SCAN+rVV10 relaxation (22 atoms, 18 k-points, 7 steps): 23 s on 16 vCPUs (AMD EPYC).", "r²SCAN+rVV10 single point with band energies, 2 runs (22 atoms, 18 k-points): 11 s (bands at 5 k-points) and 35 s (bands at 45 k-points) on 16 vCPUs (AMD EPYC).", "Together these used 35 vCPU-minutes."]}}